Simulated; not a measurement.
{"title": "First ligand exchange, on α-cristobalite SiO₂(101) with 4.9 single silanols per nm²: AlMe₂(OiPr) monomer binds at O–H and loses OiPr as iPrOH", "sort": "first ligand exchange", "process": "Steps of this sort occur in a precursor's half-cycle of atomic layer deposition. These molecules and this surface are one of many combinations that were calculated for comparison, and need not be a working process.", "equation": "O–H* + AlMe₂(OiPr) → O–AlMe₂* + iPrOH", "notation": "A star marks what is bound to the surface. Me is methyl and OiPr is isopropoxo. AlMe₂(OiPr) arrives as a monomer. Such compounds can form dimers or chains, and the energies leave out what it takes to part those.", "surface": "α-cristobalite SiO₂(101) with 4.9 single silanols per nm²", "molecules": ["AlMe₂(OiPr), isopropoxodimethylaluminium (DMAI)", "iPrOH, isopropanol"], "series": [{"series": "on several surfaces: AlMe₂(OiPr) monomer binds at X–H and loses OiPr as iPrOH", "what_changes": "the surface", "here": "α-cristobalite SiO₂(101) with 4.9 single silanols per nm²"}, {"series": "on α-cristobalite SiO₂(101) with 4.9 single silanols per nm²: AlMe₂L binds at O–H and loses L as HL", "what_changes": "the ligand L", "here": "OiPr (monomer)"}, {"series": "on α-cristobalite SiO₂(101) with 4.9 single silanols per nm²: a precursor of Al binds at O–H and loses OiPr as iPrOH", "what_changes": "the rest of the precursor", "here": "AlMe₂(OiPr) monomer"}, {"series": "on α-cristobalite SiO₂(101) with 4.9 single silanols per nm²: AlMe₂(OiPr) monomer binds at O–H and loses L as HL", "what_changes": "which ligand L reacts", "here": "OiPr"}], "method": {"slab": "The slab was cut from the bulk crystal, with two sheets of tetrahedra. Its lowest layers are held at the bulk's places, and their cut bonds are capped with H. Its top was annealed with the learned potential PET-MAD-S 1.6, and r²SCAN+rVV10 then chose among several forms. The cell has r²SCAN+rVV10's own lattice constants. For this record DFT relaxed all but the 40 held atoms of the slab's 112 (Si₃₂H₁₆O₆₄), in a periodic cell of 12.86 by 12.86 Å at 99° (1.63 nm²) that is 25 Å high. Any DFT that went into making the slab beforehand, as for its lattice constants, was done in our DFT code, another plane-wave PAW code.", "dft": "Plane-wave PAW DFT in VASP 6.6.1, with a cutoff of 500 eV, the Γ point alone, Gaussian smearing of 0.01 eV and a dipole correction. Each gas is one molecule in a box, at the same cutoff. The PAW datasets are VASP's Al, C_GW_new, H_GW, O_GW_new and Si, whose projectors are applied in real space on slabs. Structures were converged on r²SCAN+rVV10's own forces, to 0.03 eV/Å unless a doubt says otherwise, by our optimiser, in which a learned potential only chooses the next point. Each energy is then a single point from a fresh start, with its total moment held at a whole number. Where a closed shell on a slab had orbitals that polarise easily, or a narrow gap, a start with opposed moments was tried too, and a triplet if that won, if the gap was narrow or, in r²SCAN+rVV10, if one atom had filled and empty levels close together. A molecule with a small gap was tried at other total moments. Other methods began from r²SCAN+rVV10's moments, and on a slab kept an open shell's total. The lowest state is given, and that search can miss a lower one. The values in HSE06-D3(BJ), rev-vdW-DF2 and RPBE are such single points on r²SCAN+rVV10's structures, and not those methods' own minima or saddles. RPBE has no dispersion term, so can put a state that dispersion binds, as it does a large adsorbed molecule, far too high. Short launches in RPBE start each run, seed its spins, and print the charges of r²SCAN+rVV10's orbitals, which they then hold still. Their energies and forces, of which VASP can warn, aren't used.", "search": "Paths were searched with the potential PET-MAD (PET-MAD-S 1.6, learned from r²SCAN without spin), with D3(BJ) added. From 8 choices of reacting atoms it relaxed 211 poses with the bonds half made, tried to climb from 32 of them to saddles, and drove the bonds from 20 other starts, and found 50 paths, repeats included. The choices were of these sorts: at an OH bonded to one Si, with that group's own hydrogen; at an OH bonded to one Si, with the proton of a neighbour, an OH bonded to one Si; at an OH bonded to one Si, with that group's own hydrogen, from a start that also touches an OH bonded to one Si. A second learned potential made 192 further searches for saddles and relaxed 200 poses of the adsorbed gas. The path that is given began as the second potential's proposal. 7 of the lowest paths were then tried in DFT. The record gives one that runs downhill from the gas if there is one, and otherwise the lowest, preferring those without side reactions. Each saddle has a negative curvature in DFT, and was followed down on both sides. A lower path, or another reaction altogether, may exist. Any barrier between the gas and the path's start wasn't searched for in DFT.", "clusters": "A value “on a cluster” is the slab's in HSE06-D3(BJ), plus the named method's less HSE06-D3(BJ)'s on C5H25AlO4Si3, which is cut from each structure around the reacting atoms, with H on its 9 cut bonds. A gas is its own cluster. Those runs are PySCF's, all-electron and scalar-relativistic (X2C), with density fitting and no counterpoise correction. The functionals are in x2c-TZVPPall with added diffuse functions, and the VV10 and rVV10 terms are evaluated on densities that were converged without them. Whatever the cluster leaves out, such as most of a molecule's binding by dispersion, stays the hybrid's. As a test of the cut, the change from r²SCAN+rVV10 to HSE06-D3(BJ) in the barrier differs by 0.03 eV between cluster and slab, or 11% of that value. In six other cases, ωB97M-V's values on a cluster lay a mean 0.07 eV (6%) from its values on the whole slab in our DFT code, mostly binding more, and 0.19 eV (25%) for one adsorption.", "zero_point_terms": "They are harmonic, from the vibrations of 18 atoms at and around the reacting bonds, with all the others held. Each is for r²SCAN+rVV10's own states, and needn't suit a method whose value is between others. None is given for a value whose free molecule isn't wholly among those atoms. DFT's are from central differences of 0.03 Å, which soften the turning of an X–H, so that a free H₂'s or HF's reads up to about 200i cm⁻¹. "}, "known_errors": ["This sort of step missed our check against measurements. Against 4 measured apparent activation energies, of silanes with silica's OH and of water with Al–CH₃, with zero-point terms added, r²SCAN+rVV10 was off by 0.27 eV on average (31% of their mean size), and too low in 2. On the same structures the error was 0.26 eV (30%) in HSE06-D3(BJ), 0.28 eV (33%) in rev-vdW-DF2, 0.48 eV (56%) in RPBE. Of 5 differences over 0.3 eV between those cases, r²SCAN+rVV10 had the right sign in 3, and was off by 0.45 eV (55%) on average. One reference was measured in supercritical CO₂, and one is our slope through two measured rates. No barrier of a metal precursor, or on a nitride, was checked. As a rough test of energies, one molecule's ligand exchanges in r²SCAN+rVV10 released this share of a whole cycle's measured heat, which includes the film's condensation: 72% for Al₂O₃. These checks, and any counts of repeated searches, are from calculations in our DFT code, another code. On our DFT code's structures for 81 cases, VASP's barriers and energies differed from that code's by a mean 0.016 eV in r²SCAN+rVV10 (1.4% of their mean size), by 0.009 eV or less in HSE06-D3(BJ) and RPBE (under 1%), and by 0.031 eV in rev-vdW-DF2 (3%). In the 38 quickest of 64 cases that were repeated whole, r²SCAN+rVV10's values differed by a median 0.013 eV (1%). But three of those searches ended with another path or site, and had values up to fourfold, or 1.5 eV, apart.", "In 97 random steps of this kind, searched with one potential, a second search with twice the tries found a path more than 0.1 eV lower, or one with no barrier, in 16, where barriers averaged 0.9 eV. Three slower ones hadn't ended, and neither search can find a mechanism that wasn't among its routes.", "In our DFT code, a finer k-mesh moved barriers and reaction energies by under 0.01 eV on average (under 1%), and by 0.17 eV at most.", "Energies are electronic ones, extrapolated to no smearing, with no zero-point, thermal or entropy terms and no spin–orbit coupling. They hold for this slab and coverage, and the slab's size wasn't varied for this case."], "reacting_bonds": {"site_and_mechanism": "at an OH bonded to one Si, with the proton of a neighbour, an OH bonded to one Si", "bonds_to_form": ["H101–O125", "Al113–O105"], "bonds_to_break": ["O97–H101"], "pairs_that_the_search_drew_together": ["H109–O97"], "bonds_free_to_break_or_stay": ["Al113–O125", "O105–H109"]}, "outcome": "One saddle was found on the path. The path's largest rise is from the path's end to the products apart.", "values": [{"quantity": "barrier", "definition": "The energy of the saddle less that of the path's start.", "eV": {"r²SCAN+rVV10": 0.24, "HSE06-D3(BJ)": 0.26, "rev-vdW-DF2": 0.19, "RPBE": 0.26, "ωB97M-V on a cluster": 0.35}, "agreement": "The slab's 3 methods with dispersion span 0.07 eV, or 29% of r²SCAN+rVV10's value.", "zero_point_term_to_add_eV": {"r²SCAN+rVV10": -0.13}}, {"quantity": "saddle's energy from the gas", "definition": "The energy of the saddle less that of the reactants apart. It's negative where the saddle lies below the gas's level.", "eV": {"r²SCAN+rVV10": -1.43, "HSE06-D3(BJ)": -1.35, "rev-vdW-DF2": -1.27, "RPBE": -0.05, "ωB97M-V on a cluster": -1.27}, "agreement": "The slab's 3 methods with dispersion agree on the sign, and span 0.16 eV, or 11% of r²SCAN+rVV10's value. RPBE, without dispersion, has the same sign as r²SCAN+rVV10."}, {"quantity": "reverse barrier", "definition": "The energy of the saddle less that of the path's end.", "eV": {"r²SCAN+rVV10": 0.8, "HSE06-D3(BJ)": 0.82, "rev-vdW-DF2": 0.71, "RPBE": 0.89, "ωB97M-V on a cluster": 0.93}, "agreement": "The slab's 3 methods with dispersion span 0.11 eV, or 14% of r²SCAN+rVV10's value.", "zero_point_term_to_add_eV": {"r²SCAN+rVV10": -0.16}}, {"quantity": "largest rise", "definition": "Each method's own largest rise from one state to a later one, between the reactants and the products, among the states that it calculated. In r²SCAN+rVV10 it's from the path's end to the products apart.", "eV": {"r²SCAN+rVV10": 1.4, "HSE06-D3(BJ)": 1.31, "rev-vdW-DF2": 1.27, "RPBE": 0.58, "ωB97M-V on a cluster": 1.33}, "agreement": "The slab's 3 methods with dispersion span 0.13 eV, or 9% of r²SCAN+rVV10's value."}, {"quantity": "adsorption energy", "definition": "The energy of the path's start less that of the reactants apart. It's negative where the gas binds, before it reacts. Only places near the reacting sites were searched.", "eV": {"r²SCAN+rVV10": -1.67, "HSE06-D3(BJ)": -1.61, "rev-vdW-DF2": -1.46, "RPBE": -0.31, "ωB97M-V on a cluster": -1.62}, "agreement": "The slab's 3 methods with dispersion agree on the sign, and span 0.21 eV, or 13% of r²SCAN+rVV10's value. RPBE, without dispersion, has the same sign as r²SCAN+rVV10."}, {"quantity": "reaction energy", "definition": "The energy of the products apart less that of the reactants apart. It's negative where the step releases energy. The surface after was relaxed from this path's end, and may not be in its lowest form.", "eV": {"r²SCAN+rVV10": -0.83, "HSE06-D3(BJ)": -0.86, "rev-vdW-DF2": -0.71, "RPBE": -0.36, "ωB97M-V on a cluster": -0.87}, "agreement": "The slab's 3 methods with dispersion agree on the sign, and span 0.15 eV, or 18% of r²SCAN+rVV10's value. RPBE, without dispersion, has the same sign as r²SCAN+rVV10."}, {"quantity": "reaction energy to the lowest product found", "definition": "The same equation's energy, to the lowest product of a separate search over sites and conformers, which a learned potential proposed and DFT relaxed. No path to that product was calculated. This case's series take this value. Its route or site, before it relaxed: at an OH bonded to one Si, with that group's own hydrogen, from a start that also touches an OH bonded to one Si. In it O98 is bonded to Si74 and Al113; O105 is bonded to H109, Si81 and Al113; Al113 is bonded to O98, C114, C118 and O105.", "eV": {"r²SCAN+rVV10": -1.17, "HSE06-D3(BJ)": -1.16, "rev-vdW-DF2": -1.0, "RPBE": -0.52}, "agreement": "The slab's 3 methods with dispersion agree on the sign, and span 0.17 eV, or 15% of r²SCAN+rVV10's value. RPBE, without dispersion, has the same sign as r²SCAN+rVV10."}, {"quantity": "reaction energy before anything leaves", "definition": "The energy of the path's end less that of the reactants apart.", "eV": {"r²SCAN+rVV10": -2.23, "HSE06-D3(BJ)": -2.17, "rev-vdW-DF2": -1.98, "RPBE": -0.95, "ωB97M-V on a cluster": -2.2}, "agreement": "The slab's 3 methods with dispersion agree on the sign, and span 0.25 eV, or 11% of r²SCAN+rVV10's value. RPBE, without dispersion, has the same sign as r²SCAN+rVV10."}, {"quantity": "desorption energy of what leaves", "definition": "The energy of the products apart less that of the path's end. It includes the surface's relaxation afterwards, and no barrier to it was searched for.", "eV": {"r²SCAN+rVV10": 1.4, "HSE06-D3(BJ)": 1.31, "rev-vdW-DF2": 1.27, "RPBE": 0.58, "ωB97M-V on a cluster": 1.33}, "agreement": "The slab's 3 methods with dispersion agree on the sign, and span 0.13 eV, or 9% of r²SCAN+rVV10's value. RPBE, without dispersion, has the same sign as r²SCAN+rVV10."}], "rate_constants": {"about": "log₁₀ of rates in s⁻¹ over one saddle at one site, by harmonic transition-state theory. Each takes its method's energies, and r²SCAN+rVV10's quantum vibrations of the atoms that the zero-point terms cover, with those under 50 cm⁻¹ raised to that. The spread is that of the methods with dispersion. It isn't the whole error, since tunnelling, other paths, anharmonic motion and the other atoms' entropy are left out. None is given where a barrier is too low for the theory, or from a molecule that the method binds by under 3kT. They haven't been checked against measurements, and aren't rates of growth or etching.", "tables": [{"of": "From the path's start over the saddle. The molecule can desorb instead, so this doesn't rank gases by how readily they react. The products lie above this saddle, so the whole step can be far slower.", "rates": [{"celsius": 100, "log10_per_second": {"r²SCAN+rVV10": 10.9, "HSE06-D3(BJ)": 10.7, "rev-vdW-DF2": 11.7, "RPBE": 10.7, "ωB97M-V on a cluster": 9.5}, "spread_in_decades": 2.2}, {"celsius": 200, "log10_per_second": {"r²SCAN+rVV10": 11.2, "HSE06-D3(BJ)": 11.1, "rev-vdW-DF2": 11.8, "RPBE": 11.1, "ωB97M-V on a cluster": 10.1}, "spread_in_decades": 1.7}, {"celsius": 300, "log10_per_second": {"r²SCAN+rVV10": 11.4, "HSE06-D3(BJ)": 11.3, "rev-vdW-DF2": 11.9, "RPBE": 11.3, "ωB97M-V on a cluster": 10.5}, "spread_in_decades": 1.4}, {"celsius": 400, "log10_per_second": {"r²SCAN+rVV10": 11.6, "HSE06-D3(BJ)": 11.4, "rev-vdW-DF2": 12.0, "RPBE": 11.5, "ωB97M-V on a cluster": 10.8}, "spread_in_decades": 1.2}]}, {"of": "Backwards from the path's end over the saddle. The molecule can desorb instead, so this doesn't rank gases by how readily they react.", "rates": [{"celsius": 100, "log10_per_second": {"r²SCAN+rVV10": 4.2, "HSE06-D3(BJ)": 4.0, "rev-vdW-DF2": 5.5, "RPBE": 2.9, "ωB97M-V on a cluster": 2.4}, "spread_in_decades": 3.1}, {"celsius": 200, "log10_per_second": {"r²SCAN+rVV10": 6.0, "HSE06-D3(BJ)": 5.8, "rev-vdW-DF2": 7.0, "RPBE": 5.0, "ωB97M-V on a cluster": 4.6}, "spread_in_decades": 2.4}, {"celsius": 300, "log10_per_second": {"r²SCAN+rVV10": 7.2, "HSE06-D3(BJ)": 7.1, "rev-vdW-DF2": 8.0, "RPBE": 6.4, "ωB97M-V on a cluster": 6.0}, "spread_in_decades": 2.0}, {"celsius": 400, "log10_per_second": {"r²SCAN+rVV10": 8.0, "HSE06-D3(BJ)": 7.9, "rev-vdW-DF2": 8.7, "RPBE": 7.3, "ωB97M-V on a cluster": 7.0}, "spread_in_decades": 1.7}]}]}, "notes": ["HSE06-D3(BJ)'s exact exchange is on VASP's coarser grid (PRECFOCK = Fast). "], "states": {"about": "All of these are r²SCAN+rVV10's, unless a key names another method. An atom's number is its place in the cell, and a bonded neighbour is any atom within about 1.3 times the sum of the covalent radii, which at a saddle can be a mere contact. Energies count from the surface before the step, with any arriving gas far away. An imaginary wavenumber is from DFT's curvature along a direction that the optimiser's model gave, so its size is roughly a lower limit. Stiff vibrations are the harmonic ones above 1300 cm⁻¹, of the atoms around the reacting bonds alone. A slab's gap and edges are those of the whole thin slab at its k-points, surface states and underside included, so they aren't the material's own. Where a molecule has no bound empty level, its LUMO is a state of its box. The dipole is the whole cell's, and is positive where its positive end is on top. Bader's charges are from VASP's smooth valence density, in basins that critic2 found, and in tests lay up to 0.23 e from those of our DFT code (about 6% of Si's, and 10% of H's). ", "in_order": [{"state": "the surface before the step", "is": "a minimum", "lengths_Å": {"O97–H101": 0.97, "H109–O97": 2.53, "O105–H109": 0.96}, "stiff_vibrations_per_cm": [3696, 3772], "bonded_neighbours_Å": {"O97": "H101 0.97, Si73 1.63", "H101": "O97 0.97", "O105": "H109 0.96, Si81 1.63", "H109": "O105 0.96"}, "bader_charges_e": {"O97": -1.5, "H101": 0.69, "O105": -1.47, "H109": 0.68}, "gap_eV": {"r²SCAN+rVV10": 6.71, "HSE06-D3(BJ)": 7.75}, "band_edges_from_the_vacuum_eV": {"r²SCAN+rVV10": {"highest_filled": -8.31, "lowest_empty": -1.59}, "HSE06-D3(BJ)": {"highest_filled": -9.19, "lowest_empty": -1.44}}, "dipole_e_Å": -0.1}, {"state": "the arriving gas", "is": "a molecule of AlC₅H₁₃O", "lengths_Å": {"Al113–O125": 1.7}, "bonded_neighbours_Å": {"Al113": "O125 1.70, C114 1.94, C118 1.95", "O125": "C123 1.42, Al113 1.70"}, "bader_charges_e": {"Al113": 2.29, "O125": -1.39}, "homo_lumo_gap_eV": {"r²SCAN+rVV10": 5.95, "HSE06-D3(BJ)": 6.39}}, {"state": "the path's start", "is": "a minimum", "energy_eV": -1.67, "lengths_Å": {"H101–O125": 1.87, "Al113–O105": 1.92, "O97–H101": 0.99, "H109–O97": 2.0, "Al113–O125": 1.8, "O105–H109": 0.99}, "bonded_neighbours_Å": {"O97": "H101 0.99, Si73 1.63", "H101": "O97 0.99", "O105": "H109 0.99, Si81 1.68, Al113 1.92", "H109": "O105 0.99", "Al113": "O125 1.80, O105 1.92, C114 1.95, C118 1.97", "O125": "C123 1.44, Al113 1.80"}, "bader_charges_e": {"O97": -1.49, "H101": 0.68, "O105": -1.54, "H109": 0.7, "Al113": 2.35, "O125": -1.34, "sum over the atoms from the gas": 0.1}, "gap_eV": {"r²SCAN+rVV10": 4.94, "HSE06-D3(BJ)": 5.78}, "dipole_e_Å": -0.04}, {"state": "the saddle", "is": "a saddle", "energy_eV": -1.43, "lengths_Å": {"H101–O125": 1.13, "Al113–O105": 1.86, "O97–H101": 1.32, "H109–O97": 1.45, "Al113–O125": 1.89, "O105–H109": 1.09}, "angles_deg": {"O97–H101–O125": 163, "Al113–O125–H101": 107, "O125–Al113–O105": 89, "H109–O105–Al113": 105}, "imaginary_wavenumber_per_cm": 342, "bonded_neighbours_Å": {"O97": "Si73 1.61", "H101": "O125 1.13", "O105": "H109 1.09, Si81 1.66, Al113 1.86", "H109": "O105 1.09", "Al113": "O105 1.86, O125 1.89, C114 1.94, C118 1.96", "O125": "H101 1.13, C123 1.47, Al113 1.89"}, "bader_charges_e": {"O97": -1.5, "H101": 0.66, "O105": -1.57, "H109": 0.68, "Al113": 2.35, "O125": -1.32}, "gap_eV": {"r²SCAN+rVV10": 5.33, "HSE06-D3(BJ)": 6.12}, "dipole_e_Å": 0.34}, {"state": "the path's end", "is": "a minimum", "energy_eV": -2.23, "lengths_Å": {"H101–O125": 0.99, "Al113–O105": 1.73, "O97–H101": 1.81, "H109–O97": 0.97, "Al113–O125": 1.96, "O105–H109": 3.34}, "bonded_neighbours_Å": {"O97": "H109 0.97, Si73 1.65", "H101": "O125 0.99", "O105": "Si81 1.58, Al113 1.73", "H109": "O97 0.97", "Al113": "O105 1.73, O125 1.96, C114 1.95, C118 1.97", "O125": "H101 0.99, C123 1.48, Al113 1.96"}, "bader_charges_e": {"O97": -1.49, "H101": 0.69, "O105": -1.63, "H109": 0.7, "Al113": 2.36, "O125": -1.3}, "gap_eV": {"r²SCAN+rVV10": 4.95, "HSE06-D3(BJ)": 5.72}, "dipole_e_Å": 0.3}, {"state": "the surface after the step", "is": "a minimum", "lengths_Å": {"Al113–O105": 1.74, "H109–O97": 0.96, "O105–H109": 3.41}, "bonded_neighbours_Å": {"O97": "H109 0.96, Si73 1.61", "O105": "Si81 1.59, Al113 1.74", "H109": "O97 0.96", "Al113": "O105 1.74, O98 2.09, C114 1.95, C118 1.97"}, "bader_charges_e": {"O97": -1.47, "O105": -1.63, "H109": 0.68, "Al113": 2.36}, "gap_eV": {"r²SCAN+rVV10": 4.85, "HSE06-D3(BJ)": 5.65}, "band_edges_from_the_vacuum_eV": {"r²SCAN+rVV10": {"highest_filled": -6.5, "lowest_empty": -1.65}, "HSE06-D3(BJ)": {"highest_filled": -7.13, "lowest_empty": -1.48}}, "dipole_e_Å": -0.1, "other_bonds_since_the_reactants": "O98–Al113 formed"}, {"state": "the leaving gas", "is": "a molecule of C₃H₈O", "lengths_Å": {"H101–O125": 0.96}, "stiff_vibrations_per_cm": [1332, 1381, 2947, 3771], "bonded_neighbours_Å": {"H101": "O125 0.96", "O125": "H101 0.96, C123 1.43"}, "bader_charges_e": {"H101": 0.6, "O125": -1.16}, "homo_lumo_gap_eV": {"r²SCAN+rVV10": 6.27, "HSE06-D3(BJ)": 6.87}}]}, "structures": {"about": "Positions in Å of the reacting groups and the atoms that hold them, with the vacuum along +z. The slab is periodic in its plane, so two bonded atoms may be printed a cell apart. The minima and saddles are r²SCAN+rVV10's.", "the path's start": "Si73 4.86 7.52 12.35; Si81 5.12 12.20 12.68; O97 4.93 8.41 13.71; H101 4.14 8.69 14.24; O105 5.05 11.29 14.10; H109 5.34 10.36 13.93; Al113 4.18 11.29 15.81; C114 5.57 10.86 17.10; H115 6.26 11.69 17.25; H116 6.17 9.99 16.79; H117 5.17 10.62 18.10; C118 3.17 12.97 15.83; H119 3.61 13.73 15.18; H120 3.09 13.41 16.83; H121 2.15 12.75 15.48; C122 1.89 7.87 15.79; C123 2.65 9.01 16.42; C124 1.77 9.84 17.33; O125 3.20 9.84 15.37; H126 1.49 7.20 16.55; H127 2.54 7.27 15.13; H128 1.06 8.25 15.19; H129 3.50 8.61 17.00; H130 2.33 10.66 17.81; H131 0.94 10.28 16.77; H132 1.35 9.22 18.13", "the saddle": "Si73 4.85 7.62 12.37; Si81 5.10 12.11 12.66; O97 4.84 8.61 13.65; H101 3.95 8.97 14.56; O105 5.01 11.09 13.97; H109 5.07 10.03 13.70; Al113 4.40 11.10 15.72; C114 5.83 10.58 16.92; H115 6.57 11.39 17.04; H116 6.38 9.72 16.54; H117 5.49 10.33 17.93; C118 3.30 12.71 15.95; H119 3.74 13.55 15.39; H120 3.22 13.03 16.99; H121 2.28 12.55 15.57; C122 2.14 7.54 15.78; C123 2.92 8.68 16.40; C124 2.09 9.50 17.37; O125 3.38 9.56 15.33; H126 1.82 6.84 16.56; H127 2.75 6.99 15.06; H128 1.25 7.91 15.27; H129 3.82 8.30 16.91; H130 2.67 10.32 17.81; H131 1.22 9.93 16.86; H132 1.74 8.87 18.18", "the path's end": "Si73 4.92 7.47 12.37; Si81 5.09 12.28 12.81; O97 5.03 8.12 13.89; H101 3.91 9.25 14.75; O105 4.98 11.54 14.20; H109 5.94 8.33 14.17; Al113 4.37 11.42 15.82; C114 5.65 10.85 17.17; H115 6.37 11.65 17.40; H116 6.25 9.99 16.85; H117 5.19 10.58 18.13; C118 3.04 12.83 16.19; H119 3.40 13.76 15.72; H120 2.91 13.06 17.25; H121 2.05 12.60 15.78; C122 2.09 7.76 15.72; C123 2.83 8.87 16.42; C124 1.96 9.70 17.33; O125 3.38 9.79 15.39; H126 1.70 7.05 16.46; H127 2.74 7.20 15.04; H128 1.25 8.16 15.16; H129 3.70 8.49 16.97; H130 2.52 10.50 17.82; H131 1.13 10.14 16.77; H132 1.54 9.06 18.10"}, "run_times": ["search for the step's paths with the learned potential PET-MAD and D3(BJ) (132 atoms): 4,490 s on 16 vCPUs (AMD EPYC).", "first guesses at the step's saddles with the learned potential PET-MAD and D3(BJ) (132 atoms): 713 s on 16 vCPUs (AMD EPYC).", "searches for saddles and their ends with a learned potential, and not DFT, 3 runs (132 atoms): 54 to 355 s each on one shared H100.", "relaxations with a learned potential, and not DFT, 2 runs (120 to 132 atoms): 16 to 51 s each on one shared H100.", "checks of the proposed structures with the learned potential PET-MAD and D3(BJ), 2 runs (132 atoms): 62 to 826 s each on 8 vCPUs (AMD EPYC).", "search for the lowest product with the learned potential PET-MAD and D3(BJ) (132 atoms): 510 s on 16 vCPUs (AMD EPYC).", "single points of a molecule or a capped cluster in HSE06-D3(BJ), ωB97M-V, r²SCAN+rVV10, in a triple-zeta basis, in PySCF, 4 runs (12 to 26 atoms): 47 to 230 s each on 8 vCPUs (AMD EPYC, Intel Xeon).", "single points of a molecule or a capped cluster in HSE06-D3(BJ), ωB97M-V, r²SCAN+rVV10, in a triple-zeta basis, in PySCF, 3 runs (38 atoms): 401 to 449 s each on 16 vCPUs (AMD EPYC, Intel Xeon)."]}